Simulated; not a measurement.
{"formula": "DyWO4Cl", "space_group": "C2/m", "property": "large polarons", "method": {"name": "r²SCAN, by Fröhlich's model and Feynman's solution of it, from the band masses, the Born charges and the vibrations at Γ", "program": "our DFT code", "known_error": "In our tests on six simple semiconductors and halides, the electrons' coupling lay within 20% of the value that follows from measurements in five (listed by Devreese, arXiv:cond-mat/0004497) and was half of it in CuCl (whose measured phonon we took from memory), and holes, edges of d or f bands and compounds of Pb, Bi or Po weren't tested; none of those tests used our PAW files with 4f in the core."}, "notes": ["Spin–orbit coupling is left out. Where an edge is made of the levels of W, other than s levels, it can change that carrier's mass severalfold, and the other values change with the mass.", "With 4f held in the core, the band edges are those of the other electrons, and the real crystal may have a 4f level between them.", "Masses are in electron masses, at the polar phonons' energy from each band edge, and α is the Fröhlich coupling. The model leaves out short-range forces, which can trap a carrier whatever its α.", "Here k is in the reciprocal vectors of the cell that is given.", "The remaining notes are on the crystal's structure and ground state.", "Dy is calculated as trivalent, with its 4f electrons held in the core, so their moment and levels are left out. Its PAW file is pslibrary's, regenerated with an added f projector that was set by agreement with VASP.", "The gap in r²SCAN is usually too narrow, but the 4f levels that are left out, above all Pr's and Tb's, can really lie inside a wide gap, and make the real one narrower still.", "The ground state's values with spin–orbit coupling are our DFT code's without it, plus the changes that VASP finds in r²SCAN, since our DFT code can't add it with our PAW files that hold 4f electrons in the core."], "caution": "Some of these results are doubtful; see the notes after them.", "structure": {"cell": {"a": 10.259, "b": 7.243, "c": 6.844, "beta": 107.53}, "sites": [["Dy", "4i", 0.2231, 0, 0.1132], ["W", "4i", 0.3631, 0, 0.733], ["O", "4i", 0.2968, 0, 0.4648], ["O", "4i", 0.4564, 0, 0.1948], ["O", "8j", 0.2005, 0.3095, 0.1552], ["Cl", "4i", 0.0095, 0, 0.7644]], "relaxed_in": "r²SCAN", "starting_structure": "a calculated one from the Materials Project"}, "values": {"electron_frohlich_coupling": 3.82, "electron_polaron_binding_meV": 182, "electron_polaron_mass_m_e": 3.3, "hole_frohlich_coupling": null, "hole_polaron_binding_meV": null, "hole_polaron_mass_m_e": null, "mean_longitudinal_polar_phonon_meV": 45}, "ground_state": {"method": "r²SCAN", "program": "our DFT code", "energy_above_hull_meV_per_atom": 0, "magnetic_order_without_4f_moments": "none"}, "notes_on_the_results": {"notes": ["ε∞ is 3.37 and ε₀ is 8.50, and 1/ε∞ − 1/ε₀, as a mean over directions, is 0.179. The longitudinal polar modes that screen most lie between 21 and 120 meV. One mean stands for them only roughly.", "Electrons, at the zone-boundary point k = (0, 0, 0.5): the conductivity mass is 1.3, and α uses ⟨√m⟩² = 1.3. Summed over the polar modes, α is 3.82, and with a mean phonon of 45 meV the length √(ħ/2mω) is 8.0 Å. The polaron is bound by 182 meV, and its mass is 3.3.", "Holes, at the zone-boundary point k = (0.5, 0.5, 0): the conductivity mass is 1.6, and α uses ⟨√m⟩² = 4.1. Summed over the polar modes, α is 6.85, and with a mean phonon of 44 meV the length √(ħ/2mω) is 4.6 Å. The polaron is bound by 351 meV, and its mass is 440. With the band's anisotropy, the coupling is taken to add to the polaron's mass as α = 11.97 would in a round band. By direction and band, the masses run from about 0.58 to 43 or more, so one mass stands for them only roughly. The polaron's binding and mass are unsure, since so strongly coupled a carrier may well trap itself and hop, which a large polaron's model doesn't describe. None of these numbers for the holes counts as a value, since in r²SCAN another valley at Γ, or a flat stretch of the band, lies within 0.05 eV of their edge, and the model leaves that out."]}, "run_times": {"this_property": ["Our DFT code, r²SCAN DFPT Γ-point phonons, permittivity and Born charges with their ground state (14 atoms, 48 k-points): 3.5 min on 16 vCPUs (AMD EPYC).", "Our DFT code, r²SCAN single point with band energies, 3 runs (14 atoms, 48 k-points): from 6 s (bands at 105 k-points) to 16 s (bands at 189 k-points) on 16 vCPUs, summing to 33 s.", "Our DFT code, r²SCAN single point with band energies, 2 runs (14 atoms, 48 k-points): 15 s (bands at 15 k-points) and 16 s (bands at 29 k-points) on 4 vCPUs (Intel Xeon).", "Together these used 67 vCPU-minutes."]}}